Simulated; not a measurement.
{"formula": "LaRu4As12", "space_group": "Im-3", "property": "surface energy and work function", "of": {"face": "(2 1 1)", "terminations": ["As, with LaRu2 at 0.17 Å beneath it as cut", "As, with As at 0.18 Å and As at 0.70 Å beneath it as cut"]}, "method": {"name": "r²SCAN on a slab", "program": "dft", "known_error": "In our r²SCAN tests, work functions were 0.2 eV too low on average and up to 0.7 (37 faces of 16 crystals), and five elements' mean surface energies within 21% of measurement; compounds' are untested."}, "notes": ["The surface stress is rough: in our test on one face of a metal, it went from 0.8 to 1.9 N/m with the mesh and the thickness.", "The cut breaks 8.9 Ru–As (2.46 Å), 5.6 La–As (3.26 Å) and 4.5 As–As (2.56 Å) bonds per nm², for the two new faces together.", "The slab's two sides differ, so its energy and stress are their means, and any pair of numbers is in the order of the terminations.", "The slab is bare and stoichiometric. A learned potential (PET-OMat) chose its cut and starting positions, from which r²SCAN relaxed it, with its middle held. A reconstruction may have been missed, and no other thickness was tried."], "values": {"mean_surface_energy_J_per_m2": 1.42, "work_function_eV": [4.11, 4.98], "mean_tensile_surface_stress_averaged_over_directions_N_per_m": 0.4, "outer_atoms_move_out_from_slab_middle_A": [{"As": -0.03}, {"As": -0.17}]}, "structure": {"cell": {"a": 8.545}, "sites": [["La", "2a", 0, 0, 0], ["Ru", "8c", 0.25, 0.25, 0.25], ["As", "24g", 0, 0.15, 0.3502]], "relaxed_in": "r²SCAN", "starting_structure": "a calculated one from the Open Quantum Materials Database", "slab": {"atoms": 51, "thickness_A": 10.5, "surface_cell": {"a": 7.4, "b": 12.09, "gamma": 90.0}}}, "ground_state": {"method": "r²SCAN", "program": "dft", "energy_above_hull_meV_per_atom": 0, "magnetic_order": "none"}, "notes_on_the_results": {"notes": ["Another cut of this face gives 1.42 J/m², as the mean of its two sides."]}, "run_times": {"this_property": ["The learned potential PET-OMat, first guess at the structure, which DFT may not use (17 atoms): 11 s on 4 vCPUs (AMD EPYC).", "The learned potential PET-OMat, screening and relaxations of candidate slabs, 3 runs (at most 112 atoms): from 95 s (1 face) to 3.1 min (7 faces) on 16 vCPUs (AMD EPYC), summing to 6.3 min.", "r²SCAN relaxation in a fixed cell, 5 runs (cell with vacuum): from 65 s (34 atoms, 25 k-points, 7 steps) to 5.8 min (68 atoms, 15 k-points, 7 steps) on 16 vCPUs, summing to 14 min.", "r²SCAN single point, 9 runs: from 61 s (34 atoms, 64 k-points, cell with vacuum) to 3.9 min (68 atoms, 32 k-points, cell with vacuum) on 16 vCPUs, summing to 19 min.", "Together these used 10 vCPU-hours.", "These runs were for 5 cuts of its faces together."]}}